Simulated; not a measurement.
{"formula": "NbSbO4", "space_group": "Pna2_1", "property": "relaxed structure and ground state", "method": {"name": "PBE0", "program": "dft", "in_general": "The crystal is relaxed with density functional theory in a plane-wave PAW code, using PBE0, a hybrid functional with a quarter of exact exchange, with spin. DFT starts from a learned potential's guess (PET-MAD or PET-OMat) where that lies near the starting structure, and from the starting structure too where the guess goes far. A few collinear magnetic orders are tried wherever a moment survives, and the relaxation keeps the starting symmetry unless such an order lowers it. All this is at 0 K, for perfectly ordered crystals, without zero-point energy, spin–orbit coupling, a Hubbard U or long-range dispersion forces. Here r²SCAN relaxes each crystal first and searches its magnetic orders. PBE0 then relaxes it again on a coarser k-mesh, and its energy is corrected to the usual mesh by the change that r²SCAN shows between the two. In HSE06, where we tested it, that leaves an error of about 2 meV per atom in an insulator, and up to 20 in a metal. Where both functionals give a crystal no moments and a gap of over 0.15 eV, and r²SCAN shows that the coarser mesh displaces its structure, that is corrected in the same way."}, "structure": {"cell": {"a": 5.577, "b": 4.971, "c": 11.869}, "sites": [["Nb", "4a", 0.1101, 0.0091, 0], ["Sb", "4a", 0.0255, 0.4429, 0.2513], ["O", "4a", 0.0803, 0.7189, 0.4429], ["O", "4a", 0.1183, 0.2323, 0.5416], ["O", "4a", 0.1582, 0.8349, 0.8394], ["O", "4a", 0.1741, 0.1644, 0.1501]], "relaxed_in": "PBE0", "starting_structure": "a measured one from the Crystallography Open Database", "before_relaxation": {"space_group": "Pna2_1", "cell": {"a": 5.557, "b": 4.932, "c": 11.795}, "sites": [["Nb", "4a", 0.1055, 0.0083, 0], ["Sb", "4a", 0.0255, 0.4484, 0.2516], ["O", "4a", 0.0818, 0.7112, 0.4418], ["O", "4a", 0.1303, 0.2233, 0.5443], ["O", "4a", 0.1529, 0.8324, 0.8397], ["O", "4a", 0.1779, 0.1655, 0.1505]]}}, "values": {"volume_Å3_per_atom": 13.71, "density_g_per_cm3": 5.63, "formation_energy_eV_per_atom": -2.176, "band_gap_eV": 4.46, "least_direct_gap_eV": 4.63, "magnetic_order": "none"}, "measured": ["Measured at an unlisted temperature: a = 5.557 Å, b = 4.932 Å and c = 11.795 Å (Kristallografiya 26, 341, 1981; COD 1530606). The relaxed volume is 1.8% larger. In the measured cell, the relaxed fractional coordinates put every atom within 0.09 Å of its measured place."], "notes_on_the_results": {"notes": ["Relaxed NbSbO₄: space group Pna2_1, 24 atoms in the primitive cell, 13.71 Å³ per atom, 5.63 g/cm³", "Neighbours: Nb has 6 O at 1.82 to 2.13 Å [NbO₆ octahedron, uneven bonds, angles 79 to 100°]. Sb has 5 O (4 at 2.01 to 2.36 and 1 at 2.67 Å) [1 more O at 3.07 Å]. O1 has 2 Nb at 1.85 and 2.13 Å (135° apart) and 1 Sb at 2.67 Å. O2 has 2 Nb at 1.82 and 2.11 Å (151° apart). O3 has 2 Sb at 2.01 and 2.12 Å and 1 Nb at 2.11 Å. O4 has 1 Nb at 1.97 Å and 2 Sb at 2.01 and 2.36 Å. The shortest Sb–Sb distance is 3.38 Å, Nb–Sb 3.60 Å and Nb–Nb 3.68 Å.", "Formation energy: −2.176 eV per atom, from bcc Nb (space group Im-3m), rhombohedral Sb (space group R-3m) and O₂ molecules.", "Magnetism: no moments.", "r²SCAN had relaxed the crystal to 13.63 Å³ per atom.", "Band gap (PBE0): 4.46 eV, indirect, from Γ to a point near k = (0.5, 0.5, 0.17). The least direct gap is 4.63 eV, at Γ. On this structure r²SCAN's gap is 2.99 eV, from a point near k = (0, 0.17, 0) to a point near k = (0.5, 0.5, 0.17), and its least direct gap is 3.18 eV. Here k is in the reciprocal axes of the conventional cell."]}, "run_times": {"this_calculation": ["r²SCAN single point, 4 runs (24 atoms): from 10 s (18 k-points) to 33 s (120 k-points) on 4 vCPUs (AMD EPYC), summing to 1.7 min.", "r²SCAN relaxation (24 atoms, 36 k-points, 8 steps): 13 s on 16 vCPUs (Intel Xeon).", "PBE0 relaxation (24 atoms, 18 k-points, 9 steps): 3.0 min on 16 vCPUs (Intel Xeon).", "r²SCAN single point with band energies, 2 runs (24 atoms, 24 k-points): 13 s (bands at 43 k-points) and 30 s (bands at 72 k-points) on 16 vCPUs (AMD EPYC).", "PBE0 single point with band energies (24 atoms, 24 k-points, bands at 3 k-points): 94 s on 16 vCPUs (Intel Xeon).", "Together these used 95 vCPU-minutes."]}}